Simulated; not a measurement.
{"formula": "YAuSi2", "space_group": "P2_1/m", "property": "plasma frequency and Fermi velocity", "method": {"name": "r²SCAN", "program": "The DFT code and BoltzTraP2 26.3.1", "known_error": "In our tests on 28 metals, its plasma frequencies missed the measured ones by 13% in the median and were mostly too high, most of all in the magnets Fe and FeSn, at 1.7 and 2.6 times the measured."}, "notes": ["BoltzTraP2 interpolated the bands from 7736 irreducible k-points. The sums over the Fermi surface are at 300 K, without spin–orbit coupling. The plasma frequency is Drude's, unscreened. All electrons are taken to have one mean free path λ, which isn't calculated. Correlations that make electrons heavier are left out."], "values": {"plasma_frequency_eV": 2.78, "rms_fermi_velocity_1e5_m_per_s": 5.79, "resistivity_times_mean_free_path_1e-16_ohm_m2": 39.6, "lowest_plasma_frequency_eV": 2.22, "highest_plasma_frequency_eV": 3.44, "resistivity_times_mean_free_path_along_best_axis_1e-16_ohm_m2": 27.8, "resistivity_times_mean_free_path_along_worst_axis_1e-16_ohm_m2": 55.5}, "structure": {"cell": {"a": 4.139, "b": 4.095, "c": 9.071, "beta": 100.05}, "sites": [["Y", "2e", 0.0637, 0.25, 0.1863], ["Au", "2e", 0.3992, 0.25, 0.6673], ["Si", "2e", 0.4871, 0.25, 0.9364], ["Si", "2e", 0.8135, 0.25, 0.5016]], "relaxed_in": "r²SCAN", "starting_structure": "a calculated one from the Alexandria database"}, "ground_state": {"method": "r²SCAN", "program": "dft", "energy_above_hull_meV_per_atom": 95, "magnetic_order": "none"}, "notes_on_the_results": {"notes": ["The plasma frequency is 3.44 eV along b, 2.53 at 3° from the normal to the bc plane and 2.22 at 3° from c, with a root mean square of 2.78. On their own k-mesh, these sums have 0.17 states per eV and atom at the Fermi level.", "The resistivity times λ is 27.8 × 10⁻¹⁶ Ω m² along b, 46.2 at 2° from a and 55.5 at 2° from the normal to the ab plane, with a harmonic mean of 39.6."]}, "run_times": {"this_property": ["r²SCAN single point with band energies, 13 runs (8 atoms, 320 k-points): from 7 s (bands at 140 k-points) to 30 s (bands at 1,413 k-points) on 16 vCPUs, summing to 3.3 min.", "BoltzTraP2, band interpolation and Boltzmann transport, 4 runs (8 atoms, 4 bands): from 4 s (140 irreducible k-points) to 40 s (2,826 irreducible k-points) on 4 vCPUs (AMD EPYC), summing to 55 s.", "BoltzTraP2, band interpolation and Boltzmann transport (8 atoms, 4 bands, 7,736 irreducible k-points): 2.4 min on 32 vCPUs (Intel Xeon).", "Together these used 2.2 vCPU-hours."]}}